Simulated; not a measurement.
{"material": "amorphous SiO₂/largely crystalline HfO₂ with an oxide layer of 50% Ho and 50% Tl", "family": "dipole layers between amorphous silica and largely crystalline hafnia", "design": {"dopant": "Ho", "codopant": "Tl", "share": 50}, "added_cations_1e14_per_cm2": {"Ho": 3.63, "Tl": 3.63}, "method": "Learned potentials made this structure. NEP89 quenched the two films, and PET-MAD relaxed them, and then, with every mass set to 25 u, melted the middle of the stack at 5000 K, held it at 3200 K for 4.5 ps, cooled it to 1400 K in 9 ps and then to 100 K, and relaxed it. r²SCAN in our DFT code at 500 eV (PAW, Γ point, dipole correction) then relaxed it for up to 12 steps, towards 0.12 eV/Å. Atoms tagged 0 stayed where the potentials put them, and those tagged 2 moved as one body. The undoped stacks' and crystalline oxides' values were calculated beforehand in our DFT code, with the same PAW files. A threshold shift is the vacuum step of a blank, which is the same stack with a layer of HfO₂, less this stack's. The learned potential is poor for open 4f shells, so it melted Y in place of Ho, and only the DFT relaxation tells the two apart. There Ho is trivalent, with its 4f electrons held in the core, so their levels are left out of the gap.", "check_against_measurements": "This method missed its check: for six elements, differences between mean shifts were 0.32 V off, where 0.25 was allowed and predicting no change gives 0.44. That supports a large change's direction, and not its size. The other quantities are unchecked. No measured shift was compared for Ho. No measured shift was compared for Tl.", "limits": "There is no silicon channel, gate metal or fixed charge, and the layer was put at the interface by hand. The potentials have no explicit long-range electrostatics. PET-MAD's energies favour large dipoles more than r²SCAN's do, so it probably exaggerates differences between layers. The slab's free faces can set its gap. The melt's height is fixed by an assumed volume for each oxide, which the added thickness mostly repeats.", "note": "This is one small glass. Its step scatters from glass to glass by 0.6 to 1.2 V, depending on the layer, so only the mean of many is a prediction. A state's shares are as our DFT code divides it among the atoms, and another division would give other shares.", "caution": "Some of these results are doubtful; see the notes after them.", "zero_of_the_shifts": "The blank only adds HfO₂ to HfO₂, which should shift nothing, yet its vacuum step lies 0.26 ± 0.05 V from that of the stack with no layer, for an unknown cause. So the zero of these shifts is unsure by about that much, and those from the blank were mostly more negative than the measured ones.", "threshold_shift_of_all_cells_V": {"mean": -0.807, "standard_error": 0.076, "cells": 126, "mean_from_the_stack_with_no_layer": -0.536}, "r2SCAN": {"vacuum_step_hafnia_less_silica_eV": -0.73, "slab_gap_eV": 3.854, "highest_filled_state_shares": {"Si": 0.0, "O": 0.95, "Hf": 0.04, "Ho": 0.0, "Tl": 0.0}, "lowest_empty_state_shares": {"Si": 0.02, "O": 0.43, "Hf": 0.09, "Ho": 0.05, "Tl": 0.41}, "threshold_shift_V": -0.122, "largest_force_left_eV_per_angstrom": 0.089, "dopants": {"Ho": {"effective_coordination_number": 4.64, "oxygen_bond_angstrom": 2.194, "share_of_its_oxygens_on_Si": 0.56, "share_of_its_oxygens_on_Hf": 0.5}, "Tl": {"effective_coordination_number": 5.17, "oxygen_bond_angstrom": 2.845, "share_of_its_oxygens_on_Si": 0.63, "share_of_its_oxygens_on_Hf": 0.58}}, "Si_O_Si_bridges": 40, "oxygens_on_one_Si": 16, "O_O_bonds": 0}, "structure_from_the_learned_potentials": {"cell_angstrom": [10.5, 10.5, 29.0], "elements": "Si O Si O O O O O O Si O O O O Si Si O Si O Si O O O O Si O Si Si O O Si O O Si Si Si O O O Si O Si O O O Si Si Si Si O O O O O O O O O O O Si Si O O Si O O Si O O O O O O O Hf Hf O O Hf O O O Hf O O Hf O Hf O O Hf O Hf O O Hf Hf O O Hf O O Hf O O O O Hf Hf Hf O O O O O Hf O Hf O O O O O O O O Hf Hf O O O Hf Hf Hf O O O O O O Hf Hf O Ho O O Ho Tl Ho Tl Ho O O O Tl Tl O O O", "tags": "0001010000110101000111100111100111110110010100100001100100011101111000111121211111212121212121111122121121212222111221222221121112212212122212221111111111111111", "positions_angstrom": [[9.522, 5.212, 6.394], [1.116, 10.161, 7.604], [8.882, 2.516, 6.387], [7.614, 6.696, 12.625], [2.77, 6.05, 5.561], [6.422, 1.962, 17.756], [8.828, 3.955, 5.61], [6.67, 3.954, 8.96], [2.35, 8.626, 5.679], [1.227, 9.735, 6.015], [0.203, 9.069, 14.564], [8.749, 1.419, 10.5], [7.623, 1.512, 6.12], [4.451, 8.364, 9.966], [9.323, 7.994, 6.334], [3.379, 4.378, 9.129], [2.025, 3.406, 5.299], [4.542, 7.228, 8.844], [2.175, 1.933, 7.35], [2.569, 0.275, 11.429], [9.256, 8.824, 12.407], [0.192, 1.407, 9.003], [2.641, 1.853, 11.878], [5.944, 7.46, 8.026], [6.15, 8.318, 6.646], [4.004, 10.04, 11.854], [6.531, 2.916, 16.377], [9.984, 7.982, 9.464], [2.525, 0.408, 9.783], [8.635, 5.38, 7.761], [1.447, 2.0, 5.892], [1.071, 7.41, 12.846], [6.042, 2.091, 10.904], [8.024, 7.945, 11.708], [9.207, 2.849, 11.208], [1.862, 3.273, 11.679], [1.71, 0.561, 5.172], [4.264, 3.098, 9.345], [6.557, 8.846, 11.614], [3.375, 7.465, 6.13], [9.518, 6.581, 5.551], [3.027, 0.895, 16.402], [7.717, 8.217, 6.226], [4.096, 5.815, 9.598], [3.365, 7.484, 7.755], [2.111, 4.739, 6.275], [0.321, 8.839, 12.961], [8.258, 4.146, 8.737], [6.875, 0.624, 7.286], [3.033, 4.495, 7.571], [9.944, 7.774, 7.84], [1.746, 10.365, 16.373], [0.292, 2.931, 11.633], [5.924, 9.937, 6.738], [8.842, 2.826, 7.985], [9.925, 9.59, 9.758], [4.935, 7.755, 5.674], [0.576, 4.932, 6.774], [10.242, 9.147, 5.645], [0.803, 7.273, 10.065], [9.318, 0.498, 9.259], [5.811, 2.624, 9.443], [5.98, 1.523, 8.278], [8.59, 7.495, 10.241], [4.92, 8.707, 11.481], [8.994, 4.109, 10.176], [1.951, 7.702, 17.497], [1.67, 0.915, 8.502], [10.326, 1.927, 6.015], [8.086, 10.448, 8.131], [2.184, 4.213, 10.276], [1.33, 9.965, 12.169], [4.723, 3.393, 19.747], [10.208, 6.752, 16.736], [1.383, 4.732, 23.824], [8.993, 10.192, 18.829], [8.388, 6.177, 22.294], [6.644, 1.946, 15.087], [5.052, 7.921, 17.974], [1.334, 5.578, 17.216], [8.407, 3.536, 19.57], [7.054, 9.224, 18.971], [6.631, 2.342, 21.818], [10.423, 2.748, 19.622], [1.376, 2.289, 23.761], [5.058, 4.046, 13.396], [3.131, 3.584, 23.4], [1.759, 6.325, 19.985], [6.633, 3.591, 23.404], [1.29, 1.108, 20.214], [4.886, 9.983, 23.82], [3.135, 1.753, 19.688], [10.13, 7.584, 21.803], [1.924, 8.258, 19.4], [5.086, 0.871, 20.01], [0.154, 9.037, 18.921], [5.124, 6.142, 16.813], [3.452, 3.959, 14.775], [6.636, 10.311, 22.007], [8.388, 9.989, 23.818], [6.668, 2.474, 19.692], [3.136, 5.055, 22.008], [9.067, 9.678, 16.887], [6.533, 7.272, 19.619], [10.132, 10.31, 21.997], [6.517, 5.777, 18.201], [3.13, 2.334, 21.813], [8.264, 6.456, 20.033], [4.886, 0.926, 22.298], [10.136, 8.838, 23.386], [1.383, 0.923, 22.286], [10.124, 2.338, 21.807], [1.951, 3.489, 19.739], [4.839, 6.288, 20.251], [4.393, 10.442, 16.557], [8.384, 2.296, 23.77], [4.886, 6.174, 22.297], [3.935, 5.951, 15.055], [3.137, 8.837, 23.391], [6.646, 7.59, 21.812], [3.139, 7.583, 21.808], [3.138, 10.307, 22.0], [4.88, 4.735, 23.828], [5.213, 3.959, 16.222], [1.674, 4.532, 15.627], [1.385, 7.541, 23.756], [3.336, 5.407, 17.817], [0.345, 8.804, 16.565], [5.074, 9.902, 18.354], [8.395, 7.546, 23.769], [6.635, 5.062, 22.015], [3.001, 1.772, 17.76], [8.384, 0.93, 22.292], [1.385, 6.169, 22.29], [3.392, 4.917, 19.73], [4.878, 2.292, 23.774], [8.142, 0.981, 20.174], [4.891, 7.542, 23.767], [8.385, 4.74, 23.825], [10.134, 5.056, 22.004], [3.162, 1.957, 15.166], [6.641, 8.839, 23.396], [10.131, 3.586, 23.396], [1.386, 9.983, 23.811], [8.621, 5.236, 18.098], [2.306, 4.35, 12.806], [8.362, 3.078, 12.551], [5.709, 6.126, 13.594], [9.64, 5.302, 13.988], [6.379, 2.407, 12.978], [9.923, 2.118, 15.867], [2.24, 6.448, 11.42], [9.919, 1.404, 18.275], [7.876, 3.837, 16.532], [0.124, 4.295, 18.173], [7.301, 9.353, 15.149], [3.28, 8.579, 14.78], [3.301, 9.694, 19.225], [6.372, 6.907, 15.475], [4.339, 7.428, 12.325]]}, "structure_after_r2SCAN": {"cell_angstrom": [10.5, 10.5, 29.0], "elements": "Si O Si O O O O O O Si O O O O Si Si O Si O Si O O O O Si O Si Si O O Si O O Si Si Si O O O Si O Si O O O Si Si Si Si O O O O O O O O O O O Si Si O O Si O O Si O O O O O O O Hf Hf O O Hf O O O Hf O O Hf O Hf O O Hf O Hf O O Hf Hf O O Hf O O Hf O O O O Hf Hf Hf O O O O O Hf O Hf O O O O O O O O Hf Hf O O O Hf Hf Hf O O O O O O Hf Hf O Ho O O Ho Tl Ho Tl Ho O O O Tl Tl O O O", "tags": "0001010000110101000111100111100111110110010100100001100100011101111000111121211111212121212121111122121121212222111221222221121112212212122212221111111111111111", "positions_angstrom": [[9.522, 5.212, 6.394], [1.116, 10.161, 7.604], [8.882, 2.516, 6.387], [7.641, 6.82, 12.561], [2.77, 6.05, 5.561], [6.269, 2.465, 17.578], [8.828, 3.955, 5.61], [6.67, 3.954, 8.96], [2.35, 8.626, 5.679], [1.227, 9.735, 6.015], [0.116, 9.454, 14.402], [8.744, 1.458, 10.486], [7.623, 1.512, 6.12], [4.452, 8.46, 9.868], [9.323, 7.994, 6.334], [3.364, 4.41, 9.132], [2.025, 3.406, 5.299], [4.542, 7.228, 8.844], [2.175, 1.933, 7.35], [2.583, 0.437, 11.38], [9.211, 8.996, 12.288], [0.201, 1.424, 8.999], [2.65, 2.012, 11.823], [5.944, 7.46, 8.026], [6.15, 8.318, 6.646], [4.015, 10.2, 11.778], [6.389, 3.444, 16.22], [9.97, 8.022, 9.45], [2.582, 0.485, 9.744], [8.635, 5.38, 7.761], [1.447, 2.0, 5.892], [1.019, 7.629, 12.819], [6.018, 2.098, 10.895], [8.001, 8.07, 11.633], [9.175, 2.889, 11.211], [1.804, 3.396, 11.642], [1.71, 0.561, 5.172], [4.257, 3.135, 9.347], [6.508, 8.922, 11.56], [3.375, 7.465, 6.13], [9.518, 6.581, 5.551], [2.876, 1.426, 16.163], [7.717, 8.217, 6.226], [4.106, 5.838, 9.61], [3.365, 7.484, 7.755], [2.111, 4.739, 6.275], [0.272, 9.065, 12.847], [8.258, 4.146, 8.737], [6.875, 0.624, 7.286], [3.033, 4.495, 7.571], [9.944, 7.774, 7.84], [1.578, 10.934, 16.146], [0.258, 2.97, 11.637], [5.924, 9.937, 6.738], [8.842, 2.826, 7.985], [9.952, 9.629, 9.733], [4.935, 7.755, 5.674], [0.576, 4.932, 6.774], [10.242, 9.147, 5.645], [0.765, 7.296, 10.074], [9.316, 0.529, 9.257], [5.794, 2.632, 9.433], [5.98, 1.523, 8.278], [8.539, 7.586, 10.172], [4.874, 8.851, 11.378], [8.998, 4.144, 10.164], [1.803, 8.327, 17.298], [1.67, 0.915, 8.502], [10.326, 1.927, 6.015], [8.086, 10.448, 8.131], [2.136, 4.271, 10.222], [1.316, 10.146, 12.06], [4.596, 4.092, 19.48], [10.046, 7.326, 16.557], [1.232, 5.461, 23.563], [8.853, 10.862, 18.59], [8.238, 6.906, 22.033], [6.537, 2.429, 14.971], [4.997, 8.596, 17.69], [1.192, 6.19, 17.046], [8.245, 4.231, 19.316], [6.917, 9.917, 18.762], [6.481, 3.07, 21.557], [10.25, 3.408, 19.358], [1.226, 3.017, 23.5], [4.96, 4.464, 13.242], [2.981, 4.313, 23.139], [1.604, 6.99, 19.742], [6.482, 4.32, 23.144], [1.15, 1.802, 19.946], [4.736, 10.712, 23.56], [2.988, 2.462, 19.431], [9.979, 8.313, 21.542], [1.789, 8.929, 19.194], [4.918, 1.572, 19.785], [0.026, 9.727, 18.692], [4.997, 6.803, 16.637], [3.364, 4.453, 14.67], [6.486, 11.04, 21.746], [8.238, 10.718, 23.558], [6.528, 3.176, 19.462], [2.986, 5.784, 21.748], [8.911, 10.301, 16.661], [6.401, 7.959, 19.365], [9.982, 11.039, 21.736], [6.361, 6.377, 18.008], [2.98, 3.063, 21.552], [8.138, 7.162, 19.75], [4.736, 1.654, 22.038], [9.986, 9.567, 23.126], [1.233, 1.651, 22.025], [9.974, 3.067, 21.546], [1.818, 4.18, 19.428], [4.685, 7.012, 19.995], [4.253, 11.001, 16.297], [8.234, 3.025, 23.509], [4.736, 6.902, 22.036], [3.877, 6.448, 14.86], [2.987, 9.565, 23.13], [6.496, 8.318, 21.551], [2.989, 8.311, 21.547], [2.988, 11.036, 21.739], [4.73, 5.464, 23.568], [5.062, 4.455, 16.062], [1.593, 5.117, 15.489], [1.235, 8.27, 23.495], [3.213, 6.093, 17.605], [0.188, 9.381, 16.394], [4.97, 10.611, 18.123], [8.245, 8.274, 23.508], [6.485, 5.791, 21.754], [2.894, 2.33, 17.505], [8.233, 1.658, 22.031], [1.235, 6.898, 22.029], [3.261, 5.602, 19.515], [4.728, 3.02, 23.513], [8.026, 1.693, 19.926], [4.741, 8.271, 23.506], [8.235, 5.468, 23.564], [9.984, 5.785, 21.744], [3.007, 2.462, 14.914], [6.491, 9.568, 23.136], [9.981, 4.314, 23.135], [1.236, 10.712, 23.55], [8.466, 5.887, 17.841], [2.182, 4.564, 12.712], [8.296, 3.157, 12.517], [5.68, 6.494, 13.488], [9.638, 5.679, 13.925], [6.243, 2.787, 12.89], [9.728, 2.608, 15.578], [2.194, 6.57, 11.464], [9.758, 2.065, 18.006], [7.703, 4.403, 16.363], [-0.059, 4.926, 17.947], [7.2, 9.885, 14.877], [3.202, 9.061, 14.638], [3.221, 10.283, 18.984], [6.278, 7.486, 15.277], [4.233, 7.604, 12.215]]}, "notes_on_the_results": {"known_limit": "Where our DFT code holds a lanthanide's 4f shell in the core, it uses pslibrary's PAW files with an added f projector. That projector was set by agreement with VASP, so a repeat in VASP isn't wholly independent. "}, "run_times": ["melt and quench of 2 cells with the learned potential PET-MAD, 64 runs (160 atoms): 2,707 to 10,926 s each on 4 vCPUs (AMD EPYC, Intel Xeon).", "r²SCAN relaxation in our DFT code, 126 runs (160 atoms): 123 to 1,698 s each on 16 vCPUs (AMD EPYC, Intel Xeon).", "HSE06 single point in our DFT code, 4 runs (160 atoms): 469 to 783 s each on 16 vCPUs (AMD EPYC, Intel Xeon)."]}